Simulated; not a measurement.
{"material": "amorphous Hf₀.₉Sr₀.₁O₁.₆₃N₀.₁₈ on 4H-SiC", "family": "amorphous insulators on GaN and silicon carbide", "design": {"channel": "4H-SiC", "host": "Hf", "guest": "Sr", "share": 0.1, "nitrogen": 0.1}, "what": "one cell of amorphous Hf₀.₉Sr₀.₁O₁.₆₃N₀.₁₈", "formula": "Hf32Sr4N6O59", "method": "Quenched from the melt with the learned potential PET-MAD, which also gave the vibrations, and relaxed with its cell in r²SCAN (our DFT code). The gap with vibrations is from one snapshot, so its difference from the gap at rest is noisy. A gap is at Γ. It passes over one filled level for every 20 anions, and up to as many empty ones that are spread over fewer than ten atoms. The optical permittivity is from r²SCAN in VASP.", "check_against_measurements": {"summary": "Barriers for holes were compared with 18 photoemission values from three groups, mostly of simple oxides on GaN. A change of insulator within one group's values was 0.63 eV off, against 1.03 eV for predicting no change, but among the metal oxides alone it was hardly better than predicting no change. Barriers for electrons failed the same check (1.6 eV off, no better than no change), and oxynitrides, the interface's own dipole and the other properties are unchecked.", "properties": {"barrier for holes": {"bar": "missed, with an error in a change of 0.63 eV, where 0.5 was allowed and predicting no change gives 1.03", "least_change_taken_as_resolved": "0.65 eV"}}, "failed": {"barrier for electrons": "an error in a change of 1.63 eV, against a bar of 0.50 and 1.60 for predicting no change"}}, "known_limit": "Against 12 measured cases on GaN and SiC, ten of this method's conduction edges were within about 0.8 eV, as often high as low. MgO's was about 3 eV too low, and that of an oxide of Al and Ti 1.5 eV too high. So a change in the barrier for electrons between insulators was no better than predicting none.", "caveats": ["By our own rule, a cell is partly crystallised if its cations' strongest Bragg peak is over half a perfect crystal's. Glassy ones have 0.15 to 0.4 of it, and some lie between.", "The hybrid's gaps of these glasses can miss those of real films by about 2 eV either way. Silica's is 9.9 eV against a measured 8.9 (Afanas'ev and Stesmans, 2000), and MgO's barriers on GaN are 2.3 eV for holes and 0.1 for electrons, against a measured 1.2 and 2.8 (Supardan and colleagues, 2019)."], "quench_ps": 13.8, "partly_crystallised": false, "density_g_cm3": 8.4, "optical_permittivity_zz": 4.181, "gap_ev": {"r2scan": 3.707, "hse06": 4.599, "dielectric_dependent_pbe0": 5.258, "dielectric_dependent_pbe0_with_vibrations": 4.943}, "cations": {"Hf": {"anions_around": 6.094, "median_bond_angstrom": 2.104}, "Sr": {"anions_around": 6.25, "median_bond_angstrom": 2.565}}, "largest_force_left_ev_angstrom": 0.051, "structure_from_learned_potential": {"lattice_angstrom": [[11.176, 0.0, 0.0], [0.0, 11.176, 0.0], [0.0, 0.0, 11.176]], "sites_fractional": [["O", 0.2727, 0.0026, 0.8796], ["Hf", 0.3672, 0.2905, 0.1878], ["Hf", 0.5306, 0.4959, 0.3909], ["Hf", 0.6596, 0.8827, 0.8576], ["O", 0.8419, 0.4869, 0.8302], ["O", 0.8283, 0.9788, 0.5396], ["O", 0.2428, 0.8864, 0.3447], ["Hf", 0.8727, 0.0118, 0.1163], ["Hf", 0.0129, 0.3069, 0.186], ["Sr", 0.4239, 0.1616, 0.8807], ["O", 0.1889, 0.4196, 0.4813], ["O", 0.2041, 0.4887, 0.7278], ["Hf", 0.0538, 0.3112, 0.5347], ["Hf", 0.5097, 0.4544, 0.937], ["O", 0.8777, 0.2124, 0.8518], ["O", 0.2862, 0.6193, 0.1906], ["O", 0.7236, 0.9447, 0.1901], ["O", 0.5627, 0.323, 0.4809], ["Hf", 0.9618, 0.36, 0.8956], ["N", 0.0936, 0.5116, 0.9326], ["Hf", 0.5676, 0.4034, 0.6722], ["Hf", 0.4472, 0.9254, 0.621], ["O", 0.1106, 0.2941, 0.0077], ["O", 0.3468, 0.1617, 0.3344], ["O", 0.2759, 0.966, 0.6252], ["Sr", 0.6658, 0.8626, 0.3798], ["O", 0.429, 0.3597, 0.7793], ["Sr", 0.8724, 0.5946, 0.3142], ["O", 0.9839, 0.6442, 0.653], ["Hf", 0.7551, 0.5983, 0.96], ["N", 0.5538, 0.2434, 0.2133], ["O", 0.1482, 0.7524, 0.9358], ["Hf", 0.3656, 0.7328, 0.3012], ["O", 0.9415, 0.6904, 0.9014], ["O", 0.0495, 0.889, 0.4694], ["O", 0.0518, 0.8824, 0.7147], ["O", 0.869, 0.2143, 0.5466], ["Hf", 0.717, 0.1555, 0.8882], ["O", 0.087, 0.1332, 0.5902], ["O", 0.8115, 0.7295, 0.4743], ["N", 0.6385, 0.4983, 0.059], ["O", 0.7183, 0.4637, 0.5672], ["Hf", 0.874, 0.5023, 0.6522], ["O", 0.6857, 0.4556, 0.3134], ["O", 0.1963, 0.3331, 0.2301], ["O", 0.0309, 0.2192, 0.3734], ["Hf", 0.9681, 0.0687, 0.4595], ["O", 0.5461, 0.0526, 0.5428], ["O", 0.5138, 0.0072, 0.2894], ["Hf", 0.158, 0.1123, 0.0066], ["O", 0.0444, 0.0333, 0.8923], ["N", 0.2376, 0.6524, 0.4304], ["Hf", 0.7166, 0.117, 0.5978], ["O", 0.0432, 0.4922, 0.2067], ["O", 0.6857, 0.0344, 0.7487], ["O", 0.6485, 0.7369, 0.9551], ["O", 0.0595, 0.7086, 0.2413], ["O", 0.9746, 0.8637, 0.085], ["O", 0.3966, 0.8479, 0.1663], ["Hf", 0.243, 0.4077, 0.8897], ["O", 0.4577, 0.5186, 0.5619], ["O", 0.5279, 0.6671, 0.3382], ["O", 0.175, 0.9775, 0.1425], ["O", 0.6123, 0.2879, 0.9557], ["O", 0.4101, 0.8186, 0.4911], ["Hf", 0.7694, 0.3315, 0.4272], ["Hf", 0.0349, 0.647, 0.062], ["Hf", 0.6046, 0.0638, 0.1333], ["Hf", 0.8988, 0.8124, 0.6035], ["O", 0.7061, 0.1546, 0.4087], ["Hf", 0.1074, 0.6421, 0.7998], ["Sr", 0.366, 0.7832, 0.9516], ["O", 0.9259, 0.4339, 0.475], ["Hf", 0.0724, 0.8792, 0.255], ["O", 0.8144, 0.9749, 0.9444], ["Hf", 0.1567, 0.0471, 0.7482], ["O", 0.5033, 0.8481, 0.7648], ["O", 0.3886, 0.4375, 0.3069], ["Hf", 0.2817, 0.5478, 0.5788], ["O", 0.2064, 0.2157, 0.824], ["O", 0.8442, 0.3132, 0.2651], ["Hf", 0.5232, 0.1699, 0.3825], ["N", 0.5774, 0.0214, 0.9641], ["O", 0.2375, 0.7071, 0.669], ["O", 0.6619, 0.2527, 0.7097], ["O", 0.0068, 0.1359, 0.1192], ["O", 0.8624, 0.6249, 0.1007], ["O", 0.334, 0.1297, 0.095], ["Hf", 0.3326, 0.0048, 0.2317], ["O", 0.879, 0.3694, 0.0534], ["O", 0.6109, 0.5168, 0.8015], ["O", 0.9927, 0.376, 0.6957], ["Hf", 0.7042, 0.3446, 0.1315], ["Hf", 0.1996, 0.5084, 0.2981], ["Hf", 0.2096, 0.8164, 0.5243], ["N", 0.8099, 0.8257, 0.755], ["O", 0.3594, 0.554, 0.917], ["O", 0.7544, 0.1583, 0.083], ["O", 0.3704, 0.3464, 0.0169], ["O", 0.9365, 0.99, 0.2964], ["Hf", 0.9502, 0.8702, 0.8757]]}, "structure_after_r2scan": {"lattice_angstrom": [[11.362, -0.152, -0.004], [-0.152, 11.341, -0.068], [-0.004, -0.068, 10.879]], "sites_fractional": [["O", 0.3348, 0.9861, 0.7853], ["Hf", 0.3634, 0.2803, 0.1915], ["Hf", 0.5271, 0.4949, 0.385], ["Hf", 0.6644, 0.88, 0.8528], ["O", 0.8441, 0.5006, 0.8327], ["O", 0.8293, 0.98, 0.5408], ["O", 0.2344, 0.8728, 0.334], ["Hf", 0.8658, 0.0168, 0.1223], ["Hf", 0.0026, 0.3097, 0.1945], ["Sr", 0.4297, 0.1599, 0.8792], ["O", 0.191, 0.4188, 0.487], ["O", 0.2111, 0.4928, 0.7316], ["Hf", 0.052, 0.3172, 0.5392], ["Hf", 0.5096, 0.4448, 0.9439], ["O", 0.8782, 0.2195, 0.8549], ["O", 0.2782, 0.6135, 0.1855], ["O", 0.7194, 0.9473, 0.1992], ["O", 0.5564, 0.3271, 0.4827], ["Hf", 0.9555, 0.3719, 0.8995], ["N", 0.0962, 0.5179, 0.9352], ["Hf", 0.5697, 0.4016, 0.6722], ["Hf", 0.4275, 0.9278, 0.6335], ["O", 0.1018, 0.3054, 0.9965], ["O", 0.3415, 0.1555, 0.3356], ["O", 0.2551, 0.9708, 0.5768], ["Sr", 0.6456, 0.8477, 0.3843], ["O", 0.4335, 0.3567, 0.7787], ["Sr", 0.8717, 0.5934, 0.3097], ["O", 0.9926, 0.6528, 0.6426], ["Hf", 0.7431, 0.598, 0.9619], ["N", 0.5474, 0.2393, 0.218], ["O", 0.1759, 0.7456, 0.944], ["Hf", 0.3581, 0.7297, 0.2979], ["O", 0.9674, 0.7046, 0.8948], ["O", 0.0415, 0.8874, 0.462], ["O", 0.0545, 0.8856, 0.7098], ["O", 0.8666, 0.2128, 0.5473], ["Hf", 0.7212, 0.1551, 0.8924], ["O", 0.0865, 0.1424, 0.5978], ["O", 0.8048, 0.7276, 0.4728], ["N", 0.6367, 0.4972, 0.0681], ["O", 0.7229, 0.4643, 0.5764], ["Hf", 0.8801, 0.5132, 0.651], ["O", 0.6842, 0.4529, 0.3168], ["O", 0.1916, 0.3226, 0.2218], ["O", 0.0277, 0.2257, 0.3757], ["Hf", 0.9677, 0.0733, 0.4655], ["O", 0.5358, 0.0519, 0.5565], ["O", 0.5054, 0.0061, 0.2954], ["Hf", 0.1499, 0.1318, 0.0148], ["O", 0.0824, 0.0156, 0.8979], ["N", 0.2389, 0.6433, 0.4271], ["Hf", 0.715, 0.1124, 0.5984], ["O", 0.043, 0.4885, 0.2202], ["O", 0.6979, 0.0333, 0.7532], ["O", 0.647, 0.7397, 0.9611], ["O", 0.0503, 0.7149, 0.2399], ["O", 0.9691, 0.8748, 0.0845], ["O", 0.391, 0.8476, 0.1605], ["Hf", 0.242, 0.4162, 0.8974], ["O", 0.4617, 0.5193, 0.5615], ["O", 0.5176, 0.6618, 0.332], ["O", 0.162, 0.9976, 0.1556], ["O", 0.614, 0.2861, 0.961], ["O", 0.3999, 0.8199, 0.488], ["Hf", 0.7628, 0.3321, 0.4371], ["Hf", 0.0431, 0.6508, 0.0605], ["Hf", 0.6013, 0.0607, 0.14], ["Hf", 0.8991, 0.8143, 0.5978], ["O", 0.693, 0.1587, 0.4144], ["Hf", 0.118, 0.6508, 0.8002], ["Sr", 0.3923, 0.7664, 0.9469], ["O", 0.9244, 0.4333, 0.4788], ["Hf", 0.0628, 0.884, 0.2561], ["O", 0.8222, 0.9854, 0.9422], ["Hf", 0.1722, 0.0422, 0.7332], ["O", 0.5236, 0.8361, 0.747], ["O", 0.3856, 0.4319, 0.3018], ["Hf", 0.2898, 0.5527, 0.5802], ["O", 0.2194, 0.1911, 0.8395], ["O", 0.8373, 0.3086, 0.274], ["Hf", 0.5134, 0.1656, 0.3946], ["N", 0.5803, 0.0169, 0.9651], ["O", 0.2469, 0.7121, 0.6687], ["O", 0.6591, 0.2499, 0.7074], ["O", 0.995, 0.1477, 0.1115], ["O", 0.869, 0.6243, 0.0886], ["O", 0.3292, 0.1216, 0.0865], ["Hf", 0.3258, 0.9986, 0.2297], ["O", 0.8726, 0.3721, 0.0611], ["O", 0.613, 0.5143, 0.8107], ["O", 0.9932, 0.3877, 0.7017], ["Hf", 0.6997, 0.3421, 0.1379], ["Hf", 0.2037, 0.498, 0.2986], ["Hf", 0.2004, 0.8126, 0.5169], ["N", 0.8157, 0.8222, 0.7578], ["O", 0.3653, 0.5474, 0.9265], ["O", 0.7497, 0.1578, 0.0906], ["O", 0.3672, 0.3409, 0.0189], ["O", 0.9369, 0.0025, 0.2976], ["Hf", 0.9539, 0.8782, 0.8768]]}, "run_times": ["r²SCAN and HSE06 on the channel's crystal in our DFT code (8 atoms): 8 s on 16 vCPUs (Intel Xeon).", "melt, quench and vibrations of the glass with PET-MAD, 6 runs (101 atoms): 3,575 to 3,692 s each on 4 vCPUs (AMD EPYC).", "r²SCAN relaxation of the glass in our DFT code, 6 runs (101 atoms): 196 to 659 s each on 16 vCPUs (AMD EPYC, Intel Xeon).", "levels of the glass in our DFT code, once with HSE06 and twice with dielectric-dependent PBE0, 6 runs (101 atoms): 480 to 1,556 s each on 16 vCPUs (AMD EPYC, Intel Xeon).", "melt and quench of the insulator on the channel with PET-MAD, 10 runs (275 atoms): 1,076 to 1,880 s each on 16 vCPUs (AMD EPYC).", "r²SCAN relaxation of the stack in our DFT code, 10 runs (371 atoms): 205 to 982 s each on 16 vCPUs (AMD EPYC, Intel Xeon)."]}